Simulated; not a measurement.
{"formula": "Hf2ON2", "space_group": "I4/mmm", "property": "quasiparticle band gap", "method": {"name": "G₀W₀ from r²SCAN, without phonons or spin–orbit coupling, but for the values that name the coupling", "program": "dft", "known_error": "In our tests on 47 oxides of early transition metals, G₀W₀ from r²SCAN was nearly always too wide: by 0.3 eV on average against ten band gaps, and by 1.2 against 37 edges of absorption. With Ti, V or Cr that is probably partly because our basis is incomplete."}, "notes": ["For the gap with spin–orbit coupling, each band edge is moved as the coupling moves it in r²SCAN.", "Excitons absorb light below this gap: by some tens of meV in a covalent semiconductor, by up to several tenths of an eV in an oxide, and by 1 to 4 eV where molecular ions or separate groups, such as NO₂⁻ or VO₄³⁻, hold them.", "The DFT code gives the quasiparticle levels, and our own scripts extrapolate them in plane waves and k-points and interpolate them onto a denser mesh of k-points.", "Coordinates of k are in the reciprocal axes of the conventional cell."], "structure": {"cell": {"a": 3.991, "c": 10.852}, "sites": [["Hf", "4e", 0, 0, 0.179], ["O", "2a", 0, 0, 0], ["N", "4d", 0, 0.5, 0.25]], "relaxed_in": "r²SCAN", "starting_structure": "a calculated one from the Open Quantum Materials Database"}, "values": {"band_gap_eV": 3.38, "gap_type": "indirect", "valence_top_at": "near k = (0.23, 0.23, 1)", "conduction_bottom_at": "Γ", "least_direct_gap_eV": 3.75, "least_direct_gap_at": "Γ", "numerical_error_eV": 0.06, "quasiparticle_weight_at_valence_top": 0.77, "quasiparticle_weight_at_conduction_bottom": 0.81, "gap_between_the_same_states_in_r²SCAN_eV": 2.35, "gap_between_the_same_states_with_bare_exchange_eV": 10.0, "band_gap_with_spin_orbit_eV": 3.39, "least_direct_gap_with_spin_orbit_eV": 3.67}, "ground_state": {"method": "r²SCAN", "program": "dft", "energy_above_hull_meV_per_atom": 46, "band_gap_eV": 2.35, "band_gap_with_spin_orbit_eV": 2.36, "magnetic_order": "none"}, "notes_on_the_results": {"notes": ["On 72 k-points, with the screening and the empty bands cut off at 100 eV, G₀W₀'s gap is an unconverged 3.09 eV. Extrapolating the mesh, from 32 and 72 points, changes that by 0.00 eV. Extrapolating the basis, by runs with harder PAW files and cutoffs of up to 400 eV on a coarser mesh, and by a remainder that is fitted to higher cutoffs in small cells, changes it by +0.29 eV. An edge lies between the mesh's points, where the correction is interpolated. The numerical error is about ±0.06 eV, mostly from the basis.", "Spin–orbit coupling changes r²SCAN's gap by under 0.02 eV.", "The remaining notes are on the crystal's structure and ground state.", "The crystal's relaxation began in space group C2/m with 5 atoms in the primitive cell, and ended within 0.03 Å of the higher symmetry of space group I4/mmm.", "The crystal lies 46 meV per atom above another structure of this formula, one from the Materials Project in space group P1."]}, "run_times": {"this_property": ["G₀W₀@r²SCAN quasiparticle energies with their ground state, 5 runs (5 atoms): from 9 s (2×2×2 k-mesh, 230 bands, 100 eV screening cutoff) to 28 s (2×2×2 k-mesh, 857 bands, 260 eV screening cutoff) on 4 vCPUs (AMD EPYC), summing to 90 s.", "G₀W₀@r²SCAN quasiparticle energies with their ground state (5 atoms, 2×2×2 k-mesh, 1,604 bands, 400 eV screening cutoff): 30 s on 16 vCPUs (AMD EPYC).", "r²SCAN single point with band energies, 2 runs (5 atoms, 128 k-points): 5 s (bands at 1 k-point) and 8 s (bands at 18 k-points) on 4 vCPUs.", "r²SCAN+SOC single point with band energies (5 atoms, 128 k-points, with a search for the band edges over many further k-points): 7 s on 16 vCPUs (AMD EPYC).", "Together these used 17 vCPU-minutes."]}}